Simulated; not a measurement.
{"formula": "Tl2LaNpSe4", "space_group": "P2/m", "property": "electric field gradients and quadrupole couplings", "method": {"name": "r²SCAN+rVV10", "program": "dft", "known_error": "In our tests on 74 crystals, none a known magnet or with a U, 83 quadrupole couplings lay typically 10% from the measured ones, but small ones can be far off, and in four salts with nearly degenerate d orbitals Fe's Mössbauer splittings were mostly 1.6 to 3 times too large."}, "notes": ["The gradients are for atoms at rest. Vzz is the tensor's principal value of largest size. A coupling is the size of eQVzz/h, for the isotope's tabulated quadrupole moment Q (Stone, IAEA, INDC(NDS)-0833, 2021). A site's number counts its element's sites in the structure's order.", "Spin–orbit coupling is left out, which can move the gradients at and beside Tl and Np. In our tests it moved some heavy elements' by next to nothing, and Bi's in Bi₂Se₃ by over half.", "We haven't compared a gradient at Tl1 and Tl2 with measurement, so the known error doesn't cover it.", "The gradients are those of the magnetic state, whose order, uneven filling of the orbitals or slight distortion can give a site a gradient or an asymmetry that the structure's symmetry forbids. Where it makes a site's atoms differ, the largest is given. An NQR line leaves out the hyperfine field of that order, which would split it.", "The remaining notes are on the crystal's structure and ground state.", "A partly filled 5f shell has several states in r²SCAN, and a calculation can end in one that is up to 0.1 eV per atom above the lowest, with another gap and another ranking of the magnetic orders.", "The ground state's moments on neptunium are the spins alone, without the orbital moments that spin–orbit coupling brings. The real moments on neptunium, and their order, may be quite different, or they may vanish.", "r²SCAN puts the filled 5f levels of neptunium too high and the empty ones too low, so the real gap may be much wider than r²SCAN's.", "With spin–orbit coupling a gap in r²SCAN+rVV10 is usually too narrow, so it needn't be nearer the real one than the gap without.", "r²SCAN+rVV10 can choose the wrong magnetic order, or give one to a crystal that really has none."], "structure": {"cell": {"a": 7.498, "b": 4.327, "c": 8.013, "beta": 108.16}, "sites": [["Tl", "1a", 0, 0, 0], ["Tl", "1e", 0.5, 0.5, 0], ["La", "1f", 0, 0.5, 0.5], ["Np", "1g", 0.5, 0, 0.5], ["Se", "2m", 0.2435, 0, 0.7138], ["Se", "2n", 0.2684, 0.5, 0.2889]], "relaxed_in": "r²SCAN+rVV10", "starting_structure": "a calculated one from the Alexandria database"}, "values": {"sites": {"Tl1": {"Vzz_1e21_V_per_m2": -4.56, "asymmetry": 0.11}, "Tl2": {"Vzz_1e21_V_per_m2": -4.3, "asymmetry": 0.04}, "La": {"Vzz_1e21_V_per_m2": 3.96, "asymmetry": 0.26, "Vzz_axis": "at 51° to its shortest bond (to Se)", "isotope": "139La", "quadrupole_coupling_size_MHz": 19.7, "highest_NQR_line_MHz": 4.2}, "Np": {"Vzz_1e21_V_per_m2": null}, "Se1": {"Vzz_1e21_V_per_m2": 3.35, "asymmetry": 0.32}, "Se2": {"Vzz_1e21_V_per_m2": 3.16, "asymmetry": 0.37}}}, "ground_state": {"method": "r²SCAN+rVV10", "program": "dft", "energy_above_hull_meV_per_atom": 1, "magnetic_order": "antiferromagnetic"}, "notes_on_the_results": {"notes": ["In 10²¹ V/m², Vzz comes out as +10.8 (asymmetry 0.09) at Np. That isn't given as a value, since the f shell may be partly filled, and this calculation can't be relied on for which of its orbitals are filled."]}, "run_times": {"this_property": ["r²SCAN+rVV10 single point with electric field gradients (16 atoms, 80 k-points, spin-polarised): 3.0 min on 16 vCPUs (Intel Xeon)."]}}